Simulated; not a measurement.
{"formula": "Ti2Mo2Rh", "space_group": "I4/mmm", "property": "electric field gradients and quadrupole couplings", "method": {"name": "r²SCAN", "program": "dft", "known_error": "In our tests on 74 crystals, 83 quadrupole couplings of various elements lay typically 10% from the measured ones, and within 25% four times in five, though small ones can be far off."}, "notes": ["The gradients are for atoms at rest. Vzz is the tensor's principal value of largest size. A coupling is the size of eQVzz/h, for the isotope's tabulated quadrupole moment Q (Stone, IAEA, INDC(NDS)-0833, 2021)."], "caution": "Some of these results are doubtful; see the notes after them.", "values": {"sites": {"Ti": {"Vzz_1e21_V_per_m2": -0.15, "asymmetry": 0.0, "Vzz_axis": "along c", "isotope": "49Ti", "quadrupole_coupling_size_MHz": 0.923, "highest_NQR_line_MHz": 0.198}, "Mo": {"Vzz_1e21_V_per_m2": 3.86, "asymmetry": 0.0, "isotope": "95Mo", "quadrupole_coupling_size_MHz": 2.05, "highest_NQR_line_MHz": 0.615}, "Rh": {"Vzz_1e21_V_per_m2": -6.51, "asymmetry": 0.0}}}, "structure": {"cell": {"a": 3.115, "c": 15.735}, "sites": [["Ti", "4e", 0, 0, 0.4009], ["Mo", "4e", 0, 0, 0.2021], ["Rh", "2a", 0, 0, 0]], "relaxed_in": "r²SCAN", "starting_structure": "a guess, made by putting other elements into another crystal's structure, and relaxing or resizing it with learned potentials"}, "ground_state": {"method": "r²SCAN", "program": "dft", "energy_above_hull_meV_per_atom": 0, "magnetic_order": "none"}, "notes_on_the_results": {"notes": ["At Mo and Rh, a coarser mesh of k-points may change the gradient by up to a quarter, or by 0.04 × 10²¹ V/m² where it is small."]}, "run_times": {"this_property": ["r²SCAN single point with electric field gradients, 2 runs (5 atoms): 18 s (2,700 k-points) and 30 s (5,400 k-points) on 4 vCPUs (AMD EPYC)."]}}